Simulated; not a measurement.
{"formula": "Al0.969B0.031As", "space_group": "F-43m", "property": "random alloy", "of": {"alloy": "Al1-xBxAs", "x": 0.031}, "method": {"name": "r²SCAN on a special quasirandom cell of 130 atoms, at 0 K and without the entropy of mixing; the gap is HSE06's without spin–orbit coupling, self-consistent on one k-point, plus what a dense mesh adds in the end members, and with degenerate band edges averaged", "program": "The DFT code, and icet 4.0 for the arrangement", "known_error": "In our tests on 14 alloys of tetrahedral semiconductors, the gap (with spin–orbit coupling, where that was calculated) was on average 0.2 eV narrower than the measured one (mostly at low temperature)."}, "notes": ["A point with no name holds a band edge of an end member, and in the alloy may lie on a valley's slope.", "The gap with spin–orbit coupling is HSE06's, less the 0.09 eV that the coupling takes from the end members' gaps in r²SCAN, in proportion.", "In our tests two codes' mixing energies differed by up to 1.3 meV per atom, which here would be 0.09 eV in the interaction parameter.", "The cell holds only 2 B atoms, so it is a rough stand-in for a random alloy, above all for the bowing.", "The distances are means over each shared site's 4 nearest atoms.", "Our list of phases has no other structure of this formula, so none was compared.", "Coordinates of k are in the reciprocal axes of the conventional cell."], "structure": {"cell": {"a": 5.651}, "sites": [[{"Al": 0.969, "B": 0.031}, "4a", 0, 0, 0], ["As", "4c", 0.25, 0.25, 0.25]], "relaxed_in": "r²SCAN", "starting_structure": "one between the relaxed AlAs and BAs, both begun in the structure of AlAs, which is a measured one from the Crystallography Open Database"}, "values": {"band_gap_eV": 2.05, "band_gap_with_spin_orbit_eV": 1.96, "gap_type": "indirect", "valence_top_at": "Γ", "conduction_bottom_at": "X", "least_direct_gap_at_the_points_calculated_eV": 2.86, "gaps_to_the_conduction_edge_at_other_points_eV": {"near k = (0.78, 0, 0)": 2.32}, "bowing_at_this_x_eV": 1.28, "end_members_gaps_in_this_structure_eV": {"AlAs": 2.09, "BAs": 1.83}, "mixing_energy_meV_per_atom": 16.9, "interaction_parameter_eV_per_shared_site": 1.136, "formation_energy_eV_per_atom": -0.593, "density_g_per_cm3": 3.73, "volume_Å3_per_atom": 22.56, "volume_above_vegards_law_percent": 0.0, "mean_nearest_neighbour_distances_Å": {"Al–As": 2.46, "B–As": 2.17}}, "ground_state": {"method": "r²SCAN", "program": "dft", "energy_above_hull_meV_per_atom": 17}, "notes_on_the_results": {"notes": ["The bowing is of the gap from Γ to X, which is 2.09 eV in AlAs and 2.07 in BAs.", "The structure is the supercell's average, in AlAs's symmetry, and the atoms lie up to 0.30 Å from its sites. A learned potential took the relaxation's first steps, and DFT finished it.", "The formation energy is relative to fcc Al, α-rhombohedral B and black As (not its usual form)."]}, "run_times": {"this_property": ["r²SCAN single point, 6 runs (2 atoms): from 5 s (6×6×6 k-mesh, spin-polarised) to 9 s (520 k-points) on 4 vCPUs, summing to 35 s.", "r²SCAN relaxation, 2 runs (2 atoms): 3 s (6×6×6 k-mesh, 4 steps) and 6 s (7×7×7 k-mesh, 2 steps) on 4 vCPUs.", "r²SCAN relaxation (130 atoms, 2×2×2 k-mesh, 4 steps): 3.2 min on 16 vCPUs (AMD EPYC).", "r²SCAN single point with band energies, 8 runs (2 atoms): from 3 s (6×6×6 k-mesh, bands at 12 k-points) to 5 s (65 k-points, bands at 3 k-points) on 4 vCPUs, summing to 33 s.", "r²SCAN single point with band energies (130 atoms, 1 k-point, bands at 7 k-points): 83 s on 16 vCPUs (AMD EPYC).", "The learned potential PET-MAD, first guess at the structure, which DFT may not use (2 atoms): 9 s on 4 vCPUs (Intel Xeon).", "The learned potential PET-MAD, relaxations of the shaken end members, with the choice of their supercell (130 atoms): 42 s on 4 vCPUs (Intel Xeon).", "HSE06 single point with band energies, 4 runs (2 atoms, bands at 3 k-points): from 6 s to 13 s (both of those: 65 k-points) on 16 vCPUs (AMD EPYC), summing to 37 s.", "icet and the learned potential PET-MAD, search for a special quasirandom structure, and its relaxation to start DFT from (130 atoms): 28 s on 4 vCPUs (Intel Xeon).", "r²SCAN+SOC single point with band energies, 2 runs (2 atoms, 65 k-points, bands at 3 k-points): 5 to 7 s each on 4 vCPUs (AMD EPYC).", "HSE06 single point with unfolded bands (130 atoms, 1 k-point, bands at 3 k-points): 50 min on 32 vCPUs (AMD EPYC).", "Together these used 28 vCPU-hours.", "Its runs, timed or not, include those on its pure end members."]}}